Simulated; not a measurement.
{"formula": "Sc2Pt9Ge", "space_group": "P4/mmm", "property": "optical response and colour of a metal", "method": {"name": "r²SCAN", "program": "dft", "known_error": "In our tests on 21 metals, its reflectance near 633 nm missed the measured one by 4 percentage points in the median, but by 19 to 28 in copper, TiN and AuAl₂, and in an earlier test by 38 in VN."}, "notes": ["The spectrum is that of independent particles, without local fields or spin–orbit coupling. The free electrons' damping isn't calculated, but taken as 0.1 eV. The transitions between bands are smeared by 0.1 eV, and their lifetimes, which would smooth peaks and dips, are left out.", "A reflectance is a flat surface's at normal incidence, and the colour is that of its mirror reflection in daylight. They and ε are means over polarisations. The film is free-standing and has that mean ε, and the sunlight is AM1.5G. The sphere is far smaller than the wavelength, and a value for a range is a mean over photon energy.", "The lowest plasmon is taken as the first energy at which ε₁ rises through zero with an ε₂ under 2, or under 5 if that zero is sharp. The strongest peak of energy loss can lie far higher. Over 8 eV ε₁ often grazes zero, so the plasmon can be many eV wide, and another zero could have counted. Its energy hasn't been tested against measurement."], "values": {"unscreened_plasma_energy_of_free_electrons_eV": 3.6, "least_unscreened_plasma_energy_over_polarisations_eV": 3.48, "polarisation_of_plasmon_and_onset": "none, as they are those of the mean ε", "lowest_plasmon_eV": 12.7, "interband_onset_eV": null, "reflectance_percent": {"450 nm": 61, "550 nm": 58, "633 nm": 55, "650 nm": 55}, "permittivity_at_633_nm": {"ε1": 13, "ε2": 29}, "interband_ε2": {"0.5 eV": 32, "0.75 eV": 33, "1 eV": 31, "1.25 eV": 30, "1.5 eV": 27, "2 eV": 29, "3 eV": 23, "5 eV": 9.3}, "colour_CIELAB": {"L*": 81, "a*": -1, "b*": -3, "C*": 3}, "sunlight_absorbed_by_an_opaque_piece_percent": 43, "daylight_through_a_10_nm_film_percent": 13, "width_of_hyperbolic_range_eV": 0.0, "absorption_of_a_small_sphere_in_water_um2_per_um3": {"400 to 700 nm": 8.4, "700 to 1350 nm": 3.5}, "mean_interband_ε2_from_800_to_2500_nm": 31}, "structure": {"cell": {"a": 3.963, "c": 11.893}, "sites": [["Sc", "2g", 0, 0, 0.3332], ["Pt", "1c", 0.5, 0.5, 0], ["Pt", "2e", 0, 0.5, 0.5], ["Pt", "2h", 0.5, 0.5, 0.3309], ["Pt", "4i", 0, 0.5, 0.1639], ["Ge", "1a", 0, 0, 0]], "relaxed_in": "r²SCAN", "starting_structure": "a guess, made by putting other elements into a known structure and scaling its cell"}, "ground_state": {"method": "r²SCAN", "program": "dft", "energy_above_hull_meV_per_atom": 58, "magnetic_order": "none"}, "notes_on_the_results": {"notes": ["The free electrons' plasma energy is 3.60 eV (3.7 across c and 3.5 along c). The mean ε₁ first rises through zero at 0.56 eV, but with an ε₂ of 42 that is too damped to count as a plasmon. The lowest zero that is sharp, or has little loss, is the plasmon at 12.70 eV.", "Up to 8 eV, the mean ε₂ of the transitions between bands has a local peak of 33 at 2.3 eV. It is already over 1 at 0.3 eV, the lowest energy that is looked at, so no onset is given. A clear window, in which it stays under 1 just above the plasmon, is looked for only where the plasmon lies under 5 eV.", "The absorption of a small sphere of it in water has no strong, clear peak between 0.5 and 5 eV, but rises to 56 μm² per μm³ by 5 eV. The sphere's plasmon needs ε₁ near −3.5 and a small ε₂.", "From 0.51 eV to 0.58 eV, ε₁ is negative for one polarisation and positive for another. But to count as hyperbolic it has to be larger in size than ε₂ in both, and no such range is 0.05 eV wide. Within that stretch it comes nearest at 0.55 eV, where ε is −3.9 + 39i across c and 4.2 + 48i along c."]}, "run_times": {"this_property": ["r²SCAN single point with independent-particle optics (12 atoms, 324 k-points, 162-point k-mesh for the optics, 212 bands, k·p interpolation between the k-points): 4.9 min on 4 vCPUs (Intel Xeon)."]}}